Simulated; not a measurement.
{"formula": "CaAu5", "space_group": "F-43m", "property": "surface energy and work function", "of": {"face": "(1 0 0)", "termination": "half a plane of Au, with 2 Au at 0.98 Å beneath it as cut"}, "method": {"name": "r²SCAN on a slab", "program": "our DFT code", "known_error": "In our r²SCAN tests, work functions were 0.2 eV too low on average and up to 0.7 (37 faces of 16 crystals), and five elements' mean surface energies within 21% of measurement; compounds' are untested."}, "notes": ["The surface stress is rough: in our test on one face of a metal, it went from 0.8 to 1.9 N/m with the mesh and the thickness.", "The cut leaves half of one plane on each side, and a face that ends in a whole plane can have very different values.", "The cut breaks 32.9 Au–Au (2.76 to 3.23 Å) and 19.8 Ca–Au (3.23 to 3.37 Å) bonds per nm², for the two new faces together.", "The slab is bare and stoichiometric. A learned potential (PET-OMat) chose its cut and starting positions, from which r²SCAN relaxed it. A reconstruction may have been missed, and no other thickness was tried.", "The values leave out spin–orbit coupling."], "caution": "The crystal's structure or ground state is in some doubt; see the notes after the results.", "structure": {"cell": {"a": 7.794}, "sites": [["Ca", "4a", 0, 0, 0], ["Au", "4c", 0.25, 0.25, 0.25], ["Au", "16e", 0.6247, 0.6247, 0.6247]], "relaxed_in": "r²SCAN", "starting_structure": "a calculated one from the Materials Project", "slab": {"atoms": 48, "thickness_A": 15.6, "surface_cell": {"a": 7.79, "b": 7.79, "gamma": 90.0}}}, "values": {"surface_energy_J_per_m2": 0.86, "work_function_eV": 4.72, "tensile_surface_stress_averaged_over_directions_N_per_m": 1.3, "outer_atoms_move_out_from_slab_middle_A": {"Au": -0.52}}, "ground_state": {"method": "r²SCAN", "program": "our DFT code", "energy_above_hull_meV_per_atom": 1, "magnetic_order": "none"}, "notes_on_the_results": {"notes": ["Another cut of this face gives 0.89 J/m², as the mean of its two sides.", "The remaining notes are on the crystal's structure and ground state.", "Only estimates put some other structures of this formula higher, so one may still be lower. They rest partly on a stored DFT result in VASP's r²SCAN+rVV10, shifted by a fit to the scale of our DFT code's r²SCAN, and partly on a structure that a learned potential relaxed, and DFT didn't."]}, "run_times": {"this_property": ["The learned potential PET-OMat, first guess at the structure, which DFT may not use (6 atoms): 9 s on 4 vCPUs (AMD EPYC).", "The learned potential PET-OMat, screening and relaxations of candidate slabs, 3 runs (at most 112 atoms): from 32 s (1 face) to 2.9 min (7 faces) on 16 vCPUs, summing to 4.8 min.", "Our DFT code, r²SCAN relaxation in a fixed cell, 6 runs (cell with vacuum): from 21 s (18 atoms, 49 k-points, 4 steps) to 2.6 min (30 atoms, 35 k-points, 6 steps) on 16 vCPUs (AMD EPYC), summing to 7.4 min.", "Our DFT code, r²SCAN single point, 8 runs: from 20 s (18 atoms, 100 k-points, cell with vacuum) to 2.7 min (30 atoms, 70 k-points, cell with vacuum) on 16 vCPUs, summing to 11 min.", "Our DFT code, r²SCAN single point, 3 runs (6 atoms): from 69 s (1,500 k-points) to 2.1 min (1,680 k-points) on 4 vCPUs (AMD EPYC), summing to 4.5 min.", "Together these used 6.6 vCPU-hours.", "These runs were for 6 cuts of its faces together."]}}